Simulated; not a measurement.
{"formula": "NaSi", "space_group": "C2/c", "property": "self-trapping of a carrier as a small polaron", "of": {"carrier": "electron"}, "method": {"name": "r²SCAN supercell at one k-point, searched from several distortions in PBEsol, with the carrier's self-interaction avoided by taking its energy from an orbital of the distorted, neutral cell and its forces from a run with a twentieth of it, and corrected for the cell's size", "program": "VASP 6.6.1, with our DFT code for the permittivities, and pydefect 0.10.1 for the correction", "known_error": "In 34 cases in oxides and halides, of which only three were free holes, it agreed with measurement on whether a carrier traps itself."}, "notes": ["A starting distortion around a single atom was calculated for Na, and for no other element.", "The remaining notes are on the crystal's structure and ground state.", "The gap in r²SCAN is typically 20 to 30% too narrow, by our tests."], "structure": {"cell": {"a": 12.096, "b": 6.43, "c": 11.062, "beta": 118.26}, "sites": [["Na", "8f", 0.1348, 0.0907, 0.4563], ["Na", "8f", 0.1455, 0.3358, 0.1439], ["Si", "8f", 0.0644, 0.1973, 0.6912], ["Si", "8f", 0.0951, 0.4557, 0.8583]], "relaxed_in": "r²SCAN", "starting_structure": "a measured one from the Crystallography Open Database"}, "values": {"trapping_energy_eV": 0.0}, "ground_state": {"method": "r²SCAN", "program": "our DFT code", "energy_above_hull_meV_per_atom": 0, "magnetic_order": "none"}, "notes_on_the_results": {"notes": ["The supercell has 48 atoms, and its images lie 11.1 Å apart. In that cell, at one mean-value k-point, away from Γ, VASP relaxed four starting distortions with PBEsol, in which none bound the electron, and then the likeliest of them with r²SCAN. In r²SCAN, at that k-point, the undistorted cell's lowest empty orbital is 70% on Si and 30% on Na, counting only what lies within spheres about the atoms, which would miss much of it if it is s-like.", "No self-trapped electron was found. Held on a bonded pair of Si that were 2.44 Å apart, it costs 0.27 eV more than a free electron at the conduction-band bottom, and is on the verge of spreading out. So the trapping energy is given as 0. A large polaron, wider than the cell, isn't ruled out."]}, "run_times": {"this_property": ["Our DFT code, r²SCAN single point (16 atoms, 24 k-points): 5 s on 4 vCPUs (AMD EPYC).", "Our DFT code, r²SCAN DFPT Γ-point phonons, permittivity and Born charges with their ground state (16 atoms, 48 k-points, further k-points of its own for the field's response): 78 s on 16 vCPUs (AMD EPYC).", "pydefect, finite-size charge corrections: 3 s on 4 vCPUs (AMD EPYC)."]}}